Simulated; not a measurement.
{"material": "amorphous SiO₂/largely crystalline HfO₂ with an oxide layer of 75% Li and 25% W", "family": "dipole layers between amorphous silica and largely crystalline hafnia", "design": {"dopant": "Li", "codopant": "W", "share": 25}, "added_cations_1e14_per_cm2": {"Li": 5.44, "W": 1.81}, "method": "Learned potentials made this structure. NEP89 quenched the two films, and PET-MAD relaxed them, and then, with every mass set to 25 u, melted the middle of the stack at 5000 K, held it at 3200 K for 4.5 ps, cooled it to 1400 K in 9 ps and then to 100 K, and relaxed it. r²SCAN at 500 eV (PAW, Γ point, dipole correction) then relaxed it for up to 12 steps, towards 0.12 eV/Å. Atoms tagged 0 stayed where the potentials put them, and those tagged 2 moved as one body. The undoped stacks' and crystalline oxides' values were calculated beforehand in the DFT code, with the same PAW files. A threshold shift is the vacuum step of a blank, which is the same stack with a layer of HfO₂, less this stack's.", "check_against_measurements": "This method missed its check: for six elements, differences between mean shifts were 0.32 V off, where 0.25 was allowed and predicting no change gives 0.44. That supports a large change's direction, and not its size. The other quantities are unchecked. No measured shift was compared for Li. No measured shift was compared for W.", "limits": "There is no silicon channel, gate metal or fixed charge, and the layer was put at the interface by hand. The potentials have no explicit long-range electrostatics. PET-MAD's energies favour large dipoles more than r²SCAN's do, so it probably exaggerates differences between layers. The slab's free faces can set its gap. The melt's height is fixed by an assumed volume for each oxide, which the added thickness mostly repeats.", "note": "This is one small glass. Its step scatters from glass to glass by 0.6 to 1.2 V, depending on the layer, so only the mean of many is a prediction. A state's shares are as the DFT code divides it among the atoms, and another division would give other shares.", "zero_of_the_shifts": "The blank only adds HfO₂ to HfO₂, which should shift nothing, yet its vacuum step lies 0.26 ± 0.05 V from that of the stack with no layer, for an unknown cause. So the zero of these shifts is unsure by about that much, and those from the blank were mostly more negative than the measured ones.", "threshold_shift_of_all_cells_V": {"mean": -0.741, "standard_error": 0.079, "cells": 127, "mean_from_the_stack_with_no_layer": -0.474}, "r2SCAN": {"vacuum_step_hafnia_less_silica_eV": -0.442, "slab_gap_eV": 3.618, "highest_filled_state_shares": {"Si": 0.0, "O": 0.94, "Hf": 0.05, "Li": 0.0, "W": 0.0}, "lowest_empty_state_shares": {"Si": 0.0, "O": 0.39, "Hf": 0.09, "Li": 0.0, "W": 0.52}, "threshold_shift_V": -0.718, "largest_force_left_eV_per_angstrom": 0.092, "dopants": {"Li": {"effective_coordination_number": 3.36, "oxygen_bond_angstrom": 1.985, "share_of_its_oxygens_on_Si": 0.42, "share_of_its_oxygens_on_Hf": 0.68}, "W": {"effective_coordination_number": 4.34, "oxygen_bond_angstrom": 1.808, "share_of_its_oxygens_on_Si": 0.0, "share_of_its_oxygens_on_Hf": 0.78}}, "Si_O_Si_bridges": 44, "oxygens_on_one_Si": 8, "O_O_bonds": 0}, "structure_from_the_learned_potentials": {"cell_angstrom": [10.5, 10.5, 29.0], "elements": "Si Si O O Si O Si O Si Si O O O O O O Si O O Si O O Si O O O O O Si O O O O Si O O Si Si O O Si O Si Si O O Si Si O O O O O O Si O O O O O O O Si O O Si O Si Si O O Si O O O O O O Hf O Hf O O O Hf O O O O O O O Hf O O Hf O O O Hf O Hf Hf Hf Hf O Hf O Hf Hf O Hf O O O O O Hf O O Hf Hf O O Hf Hf O O O O O O O O O Hf Hf O O O Hf O Hf Hf Li O Li O O Li O O W O O Li W Li O O Li", "tags": "01010000111000011101111001001111111001100001110001010110001110011110111022211112211121111122122211112122122121122121211221212111121112221121111211111111111111111", "positions_angstrom": [[4.026, 0.804, 6.443], [8.055, 3.48, 12.206], [7.85, 9.579, 5.597], [7.596, 7.105, 10.064], [6.425, 9.243, 6.354], [7.815, 1.216, 8.811], [9.622, 6.257, 6.272], [5.628, 2.714, 9.09], [4.635, 7.785, 11.402], [2.77, 2.752, 11.034], [0.952, 5.858, 11.941], [0.784, 2.546, 5.752], [5.471, 4.987, 5.803], [0.204, 5.222, 5.572], [9.85, 6.064, 7.891], [5.122, 7.586, 9.833], [6.794, 1.928, 9.924], [1.897, 9.943, 9.852], [6.724, 6.075, 7.864], [6.29, 6.525, 9.364], [10.355, 4.363, 9.979], [3.572, 4.02, 10.435], [0.343, 4.426, 11.552], [9.876, 7.841, 5.925], [8.093, 5.905, 5.762], [4.734, 9.347, 11.869], [2.8, 4.302, 5.691], [1.184, 4.244, 7.765], [7.085, 6.249, 12.941], [6.211, 0.866, 10.994], [1.392, 6.431, 9.495], [2.36, 1.917, 9.704], [8.366, 9.413, 10.134], [4.766, 4.07, 9.364], [5.804, 5.119, 9.982], [3.598, 0.368, 7.976], [8.024, 10.09, 8.72], [1.536, 7.073, 11.015], [5.668, 6.92, 12.377], [4.524, 2.376, 6.287], [1.084, 0.961, 6.055], [5.212, 10.276, 5.97], [9.383, 9.387, 6.167], [7.964, 8.238, 11.19], [9.56, 4.037, 12.408], [10.236, 0.587, 10.97], [1.238, 4.073, 6.153], [2.177, 0.593, 8.765], [4.113, 4.438, 7.944], [3.737, 2.166, 12.198], [6.049, 7.687, 5.956], [3.085, 7.318, 11.447], [2.629, 0.649, 5.574], [7.234, 9.237, 12.28], [6.003, 10.323, 12.269], [6.734, 9.429, 7.957], [9.28, 9.691, 7.772], [1.032, 0.646, 7.643], [7.856, 2.934, 10.658], [1.406, 3.238, 11.743], [0.617, 8.39, 11.311], [10.432, 10.447, 5.474], [4.257, 4.004, 6.386], [3.454, 1.281, 14.652], [7.06, 4.706, 12.469], [0.935, 10.049, 11.207], [8.379, 7.115, 12.334], [0.467, 5.274, 8.785], [3.889, 2.586, 13.787], [7.323, 6.334, 14.532], [1.637, 0.023, 12.585], [6.55, 6.152, 6.27], [5.386, 9.694, 22.714], [7.852, 8.275, 21.372], [2.836, 9.818, 22.828], [9.401, 9.34, 18.779], [0.502, 7.846, 17.067], [10.441, 1.043, 20.707], [2.218, 5.056, 15.398], [10.359, 9.845, 22.871], [9.688, 1.271, 22.518], [1.806, 9.842, 19.233], [0.099, 8.065, 20.822], [4.686, 3.088, 18.579], [9.454, 4.608, 22.385], [8.237, 7.352, 17.127], [1.611, 9.035, 14.803], [4.464, 7.117, 18.277], [7.931, 2.202, 13.148], [10.429, 4.437, 20.61], [2.947, 6.475, 22.755], [7.876, 4.423, 21.201], [5.788, 1.457, 18.558], [0.451, 2.934, 22.664], [8.32, 6.3, 22.846], [6.607, 9.879, 21.145], [1.069, 6.306, 19.157], [5.746, 8.522, 15.627], [5.231, 5.191, 20.542], [10.07, 2.22, 16.251], [5.415, 1.219, 20.909], [3.548, 8.942, 18.933], [4.091, 8.157, 22.266], [1.78, 2.93, 21.139], [8.991, 0.792, 18.985], [2.603, 8.184, 20.852], [1.492, 9.881, 21.221], [2.846, 3.79, 14.096], [4.142, 0.971, 22.519], [8.556, 4.179, 19.224], [9.541, 5.278, 17.764], [9.513, 7.95, 22.423], [0.26, 6.36, 22.727], [5.082, 8.51, 20.484], [2.681, 4.722, 20.911], [4.322, 0.147, 18.535], [5.668, 1.661, 23.526], [1.035, 4.426, 18.261], [5.56, 5.807, 16.515], [8.538, 2.88, 23.227], [6.817, 6.249, 21.328], [4.872, 4.988, 18.418], [7.926, 0.79, 21.797], [1.859, 2.903, 19.142], [4.21, 4.858, 22.42], [7.686, 5.568, 16.441], [0.644, 6.261, 14.756], [0.8, 3.931, 16.276], [8.818, 0.819, 16.995], [3.367, 2.935, 22.589], [3.371, 8.761, 16.868], [6.909, 4.735, 18.191], [9.288, 8.701, 14.897], [5.439, 6.687, 22.702], [2.621, 1.066, 20.997], [1.574, 6.385, 21.157], [6.841, 2.144, 14.92], [7.099, 10.405, 19.206], [5.899, 4.214, 23.206], [7.587, 2.372, 19.435], [1.6, 0.554, 14.564], [8.324, 6.351, 19.832], [9.67, 7.369, 18.711], [6.728, 2.728, 22.287], [9.665, 1.956, 9.892], [2.91, 4.999, 17.322], [7.446, 8.337, 14.574], [1.189, 1.069, 16.519], [5.327, 3.148, 14.251], [9.674, 1.267, 12.692], [5.987, 0.45, 13.751], [3.451, 6.715, 15.071], [0.312, 7.948, 15.331], [10.423, 1.604, 14.348], [6.066, 1.292, 16.548], [4.948, 0.016, 15.442], [4.525, 7.451, 16.323], [8.24, 9.331, 17.158], [8.129, 3.514, 15.761], [9.894, 2.808, 18.352], [2.196, 1.097, 18.303]]}, "structure_after_r2SCAN": {"cell_angstrom": [10.5, 10.5, 29.0], "elements": "Si Si O O Si O Si O Si Si O O O O O O Si O O Si O O Si O O O O O Si O O O O Si O O Si Si O O Si O Si Si O O Si Si O O O O O O Si O O O O O O O Si O O Si O Si Si O O Si O O O O O O Hf O Hf O O O Hf O O O O O O O Hf O O Hf O O O Hf O Hf Hf Hf Hf O Hf O Hf Hf O Hf O O O O O Hf O O Hf Hf O O Hf Hf O O O O O O O O O Hf Hf O O O Hf O Hf Hf Li O Li O O Li O O W O O Li W Li O O Li", "tags": "01010000111000011101111001001111111001100001110001010110001110011110111022211112211121111122122211112122122121122121211221212111121112221121111211111111111111111", "positions_angstrom": [[4.026, 0.804, 6.443], [7.931, 3.414, 12.249], [7.85, 9.579, 5.597], [7.386, 7.239, 9.979], [6.425, 9.243, 6.354], [7.815, 1.216, 8.811], [9.622, 6.257, 6.272], [5.628, 2.714, 9.09], [4.463, 7.758, 11.229], [2.675, 2.752, 11.007], [0.8, 5.84, 11.94], [0.784, 2.546, 5.752], [5.471, 4.987, 5.803], [0.204, 5.222, 5.572], [9.85, 6.064, 7.891], [4.872, 7.496, 9.648], [6.77, 1.905, 9.909], [1.888, 9.918, 9.816], [6.724, 6.075, 7.864], [6.148, 6.526, 9.302], [10.237, 4.395, 9.94], [3.547, 3.99, 10.439], [0.191, 4.408, 11.519], [9.876, 7.841, 5.925], [8.093, 5.905, 5.762], [4.587, 9.326, 11.636], [2.8, 4.302, 5.691], [1.184, 4.244, 7.765], [6.891, 6.211, 12.771], [6.111, 0.842, 10.921], [1.387, 6.396, 9.503], [2.313, 1.93, 9.662], [8.341, 9.44, 10.154], [4.741, 4.047, 9.372], [5.773, 5.112, 9.963], [3.598, 0.368, 7.976], [8.024, 10.09, 8.72], [1.412, 7.048, 11.016], [5.52, 6.898, 12.156], [4.524, 2.376, 6.287], [1.084, 0.961, 6.055], [5.212, 10.276, 5.97], [9.383, 9.387, 6.167], [7.833, 8.257, 11.15], [9.44, 3.99, 12.416], [10.198, 0.567, 10.89], [1.238, 4.073, 6.153], [2.177, 0.593, 8.765], [4.113, 4.438, 7.944], [3.547, 2.105, 12.192], [6.049, 7.687, 5.956], [2.942, 7.297, 11.451], [2.629, 0.649, 5.574], [7.052, 9.217, 12.224], [5.806, 10.289, 12.15], [6.734, 9.429, 7.957], [9.28, 9.691, 7.772], [1.032, 0.646, 7.643], [7.832, 2.862, 10.688], [1.286, 3.252, 11.636], [0.485, 8.367, 11.211], [10.432, 10.447, 5.474], [4.257, 4.004, 6.386], [3.075, 1.19, 14.615], [6.925, 4.651, 12.388], [0.878, 10.011, 11.136], [8.226, 7.066, 12.225], [0.467, 5.274, 8.785], [3.565, 2.507, 13.796], [6.916, 6.37, 14.353], [1.6, -0.082, 12.509], [6.55, 6.152, 6.27], [4.586, 9.602, 22.396], [7.051, 8.183, 21.054], [2.036, 9.726, 22.51], [8.681, 9.326, 18.373], [-0.155, 7.786, 16.833], [9.617, 0.959, 20.376], [1.544, 4.996, 15.101], [9.559, 9.753, 22.553], [8.887, 1.179, 22.2], [1.022, 9.727, 18.926], [-0.705, 7.991, 20.499], [3.925, 3.034, 18.203], [8.654, 4.516, 22.067], [7.553, 7.293, 16.897], [0.863, 8.871, 14.493], [3.727, 7.039, 17.932], [7.708, 2.139, 13.172], [9.645, 4.322, 20.294], [2.147, 6.383, 22.437], [7.076, 4.331, 20.883], [4.987, 1.373, 18.332], [-0.349, 2.842, 22.346], [7.52, 6.209, 22.528], [5.807, 9.787, 20.827], [0.333, 6.223, 18.858], [5.058, 8.437, 15.28], [4.436, 5.083, 20.221], [9.609, 2.062, 15.934], [4.615, 1.127, 20.591], [2.76, 8.841, 18.6], [3.29, 8.065, 21.948], [0.98, 2.838, 20.821], [8.225, 0.738, 18.579], [1.803, 8.092, 20.534], [0.692, 9.789, 20.903], [2.482, 3.692, 14.049], [3.342, 0.879, 22.201], [7.843, 4.083, 18.928], [8.844, 5.214, 17.5], [8.713, 7.858, 22.105], [-0.54, 6.269, 22.409], [4.285, 8.412, 20.165], [1.881, 4.63, 20.593], [3.509, 0.074, 18.302], [4.868, 1.569, 23.208], [0.313, 4.36, 17.941], [4.873, 5.754, 16.175], [7.738, 2.789, 22.909], [6.016, 6.157, 21.01], [4.163, 4.919, 18.084], [7.126, 0.699, 21.479], [1.114, 2.836, 18.827], [3.41, 4.766, 22.102], [7.033, 5.495, 16.203], [-0.136, 6.163, 14.546], [0.14, 3.833, 15.957], [8.075, 0.821, 16.472], [2.567, 2.843, 22.271], [2.696, 8.73, 16.52], [6.185, 4.712, 17.948], [8.554, 8.738, 14.789], [4.639, 6.595, 22.384], [1.82, 0.974, 20.679], [0.774, 6.293, 20.839], [6.495, 1.949, 14.933], [6.358, 10.341, 18.916], [5.099, 4.122, 22.888], [6.832, 2.304, 19.098], [1.265, 0.367, 14.469], [7.624, 6.259, 19.574], [8.934, 7.32, 18.44], [5.928, 2.636, 21.969], [9.629, 1.979, 9.875], [2.169, 4.988, 17.006], [6.756, 8.35, 14.349], [0.628, 0.905, 16.377], [5.006, 3.033, 14.254], [9.283, 1.007, 12.535], [5.693, 0.354, 13.642], [2.74, 6.665, 14.746], [-0.448, 7.857, 15.112], [10.179, 1.444, 14.078], [5.411, 1.15, 16.396], [4.483, -0.081, 15.219], [3.833, 7.38, 15.989], [7.707, 9.238, 16.653], [7.56, 3.534, 15.606], [9.177, 2.687, 18.003], [1.559, 1.008, 18.139]]}, "run_times": ["melt and quench of 2 cells with the learned potential PET-MAD, 64 runs (161 atoms): 2,930 to 5,419 s each on 4 vCPUs (AMD EPYC, Intel Xeon).", "r²SCAN relaxation, 127 runs (161 atoms): 95 to 744 s each on 16 vCPUs (AMD EPYC, Intel Xeon).", "HSE06 single point, 4 runs (161 atoms): 447 to 603 s each on 16 vCPUs (AMD EPYC, Intel Xeon)."]}